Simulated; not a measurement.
{"formula": "Zr2NiP", "space_group": "P2_1/m", "property": "Raman spectrum", "method": {"name": "harmonic modes at Γ, from force constants by perturbation theory in r²SCAN", "program": "The DFT code, with our own scripts for the modes and their symmetries", "known_error": "In our tests on 8 metals, half of 23 measured Raman lines were met within 2.1%, but three were 13 to 15% off."}, "notes": ["Only a few kinds of bond are examined in naming a mode's motion, so it may also stretch others.", "The lines' areas aren't calculated.", "The k-points can move a metal's low modes far: in our tests a denser mesh raised one by half in one metal, and made a large imaginary one real in another."], "caution": "Some of these results are doubtful; see the notes after them.", "structure": {"cell": {"a": 5.246, "b": 3.629, "c": 7.472, "beta": 110.1}, "sites": [["Zr", "2e", 0.2152, 0.25, 0.4245], ["Zr", "2e", 0.7203, 0.25, 0.9309], ["Ni", "2e", 0.1487, 0.25, 0.7914], ["P", "2e", 0.6436, 0.25, 0.2889]], "relaxed_in": "r²SCAN", "starting_structure": "a calculated one from the Materials Project"}, "values": {"lines_allowed_by_symmetry": 12, "strongest_line_cm-1": null, "strongest_line_percent_of_area": null, "strongest_line_efficiency_1e-9_per_cm_per_sr": null, "total_efficiency_1e-9_per_cm_per_sr": null, "lines": [{"frequency_cm-1": 117, "symmetry": "Ag", "kinetic_energy_and_motion": "Zr 57%, Ni 34%"}, {"frequency_cm-1": 138, "symmetry": "Ag", "kinetic_energy_and_motion": "Ni 58%, Zr 39%"}, {"frequency_cm-1": 159, "symmetry": "Bg", "kinetic_energy_and_motion": "Zr 88%"}, {"frequency_cm-1": 169, "symmetry": "Ag", "kinetic_energy_and_motion": "Zr 78%"}, {"frequency_cm-1": 170, "symmetry": "Bg", "kinetic_energy_and_motion": "Zr 80%"}, {"frequency_cm-1": 181, "symmetry": "Bg", "kinetic_energy_and_motion": "Ni 68%, Zr 27%"}, {"frequency_cm-1": 186, "symmetry": "Ag", "kinetic_energy_and_motion": "Zr 71%, Ni 27%"}, {"frequency_cm-1": 196, "symmetry": "Ag", "kinetic_energy_and_motion": "Zr 63%, Ni 36%"}, {"frequency_cm-1": 214, "symmetry": "Ag", "kinetic_energy_and_motion": "Zr 70%, Ni 29%"}, {"frequency_cm-1": 296, "symmetry": "Ag", "kinetic_energy_and_motion": "P 85%; stretches Ni–P"}, {"frequency_cm-1": 305, "symmetry": "Ag", "kinetic_energy_and_motion": "P 87%"}, {"frequency_cm-1": 350, "symmetry": "Bg", "kinetic_energy_and_motion": "P 82%; stretches Ni–P"}], "optical_modes_by_where_symmetry_allows_them": {"Raman": "8Ag + 4Bg", "infrared": "3Au + 6Bu"}}, "ground_state": {"method": "r²SCAN", "program": "dft", "energy_above_hull_meV_per_atom": 0, "magnetic_order": "none"}, "notes_on_the_results": {"notes": ["In r²SCAN the crystal has no gap, so any laser would be in resonance.", "A separate calculation of its harmonic spectrum, by frozen waves, found no imaginary mode at its own wavevectors."]}, "run_times": {"this_property": ["r²SCAN DFPT Γ-point phonons with their ground state (8 atoms, 672 k-points): 20 min on 16 vCPUs (AMD EPYC)."]}}